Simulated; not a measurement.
{"formula": "SrPdZn2", "space_group": "Cmcm", "property": "relaxed structure and formation energy", "method": {"name": "r²SCAN", "program": "dft", "known_error": "On alloys and other crystals with few anions or none in our tests, it missed measured formation enthalpies by 0.05 eV per atom and volumes by 1.5% on average. Its competing phases and elements may have used any of our builds. Put on one zero, their energies agreed within 0.13 meV per atom in nine of ten, but about one magnetic run in fifty ended in another state."}, "notes": ["A learned potential took the relaxation's first steps, and DFT finished it. No distortion of lower symmetry was looked for, except any that an order of spins or orbitals brings, so the crystal may be unstable against one.", "The hull is built from a list of measured and predicted phases of these elements, in the same method. Most of those were relaxed by a learned potential and then loosely by DFT, which in a few left the potential's cell as it was.", "In our tests the cohesive energies of 22 transition metals missed by 0.4 eV per atom on average, and a compound carries its elements' errors in proportion.", "The states at the Fermi level are averaged over about 0.1 eV.", "The formation energy is relative to fcc Sr (ferromagnetic in r²SCAN, unlike the real metal; the moments lower that metal by about 8 meV per Sr atom), fcc Pd (ferromagnetic in r²SCAN, unlike the real metal; the moments lower that metal by about 10 meV per Pd atom) and hcp Zn.", "Our list of phases has no other structure of this formula, so none was compared."], "values": {"formation_energy_eV_per_atom": -0.478, "energy_above_hull_meV_per_atom": 13, "cohesive_energy_eV_per_atom": 2.69, "band_gap_eV": 0.0, "states_at_fermi_level_per_eV_per_atom": 0.54, "unenhanced_sommerfeld_coefficient_mJ_per_K2_per_mol_of_atoms": 1.27, "density_g_per_cm3": 6.26, "volume_Å3_per_atom": 21.55, "magnetic_order": "none", "dimensions_of_bonding": 3, "is_polar": false, "nearest_neighbours_Å": {"Pd–Zn": 2.59, "Sr–Pd": 3.03}, "neighbours": {"Sr": "3 Pd (1 at 3.03 and 2 at 3.23 Å), 10 Zn (2 at 3.31, 4 at 3.40 and 4 at 3.55 Å) and 2 Sr at 3.94 Å", "Pd": "6 Zn (4 at 2.59 and 2 at 2.60 Å) and 3 Sr (1 at 3.03 and 2 at 3.23 Å)", "Zn": "3 Pd (2 at 2.59 and 1 at 2.60 Å), 3 Zn at 2.84 Å and 5 Sr (1 at 3.31, 2 at 3.40 and 2 at 3.55 Å)"}, "lowest_mixture_of_other_formulas": [{"formula": "SrPdZn", "space_group": "P6_3/mmc", "share_of_atoms": 0.5, "formation_energy_eV_per_atom": -0.573, "structure_is_from": "Alexandria"}, {"formula": "SrZn5", "space_group": "Pnma", "share_of_atoms": 0.25, "formation_energy_eV_per_atom": -0.26, "structure_is_from": "the Materials Project"}, {"formula": "SrPd2Zn3", "space_group": "P6/mmm", "share_of_atoms": 0.25, "formation_energy_eV_per_atom": -0.558, "structure_is_from": "OQMD"}], "energy_above_that_mixture_meV_per_atom": 13}, "structure": {"cell": {"a": 4.186, "b": 10.968, "c": 7.508}, "sites": [["Sr", "4c", 0, 0.0538, 0.25], ["Pd", "4c", 0, 0.7777, 0.25], ["Zn", "8f", 0, 0.3268, 0.0609]], "relaxed_in": "r²SCAN", "before_relaxation": {"source": "a calculated one from the Alexandria database", "space_group": "Cmcm", "cell": {"a": 4.273, "b": 10.962, "c": 7.474}, "sites": [["Sr", "4c", 0, 0.0582, 0.25], ["Pd", "4c", 0, 0.7779, 0.25], ["Zn", "8f", 0, 0.3368, 0.0612]]}}, "notes_on_the_results": {"notes": ["The relaxed crystal is itself among the listed phases, one built by analogy with a form of SrMg₂Pd.", "No lower state came from starting with parallel spins."]}, "run_times": {"relaxation_and_ground_state": ["The learned potential PET-MAD, first guess at the structure, which DFT may not use (8 atoms): 17 s on 4 vCPUs (AMD EPYC).", "r²SCAN single point, 5 runs (8 atoms): from 11 s (240 k-points, light settings) to 24 s (240 k-points, spin-polarised, light settings) on 4 vCPUs (AMD EPYC), summing to 86 s.", "r²SCAN relaxation, 2 runs (8 atoms, 5 steps): 9 s (240 k-points) and 13 s (540 k-points) on 16 vCPUs (AMD EPYC).", "r²SCAN single point with band energies (8 atoms, 300 k-points, bands at 244 k-points): 9 s on 16 vCPUs (AMD EPYC).", "Together these used 15 vCPU-minutes."]}}